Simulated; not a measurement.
{"series": "on several surfaces: first HfI₄ binds at X–H and loses I as HI; and in this step the grafted group loses I as HI to another X–H", "what_changes": "the surface", "about": "These values are gathered from the members' own records, and the series may have further members that aren't given here. A pair of members is compared in the methods that have both. The methods disagree on it if two put it in opposite orders, each by more than any stated margin, and it's otherwise too close to tell if one is within that margin. Signs are counted likewise. A percentage is null where the mean size is within the margin. Agreement between methods doesn't show that they're right.", "quantities": [{"quantity": "the barrier from the lowest earlier minimum on the surface to the saddle, in eV", "methods_and_checks": ["Plane-wave PAW DFT on slabs in the DFT code, with no zero-point terms. A learned potential proposed the structures, r²SCAN+rVV10 converged them, and any other method is a single point on those. This sort of step missed our check against measurements. Against 4 measured apparent activation energies, of silanes with silica's OH and of water with Al–CH₃, with zero-point terms added, r²SCAN+rVV10 was off by 0.27 eV on average (31% of their mean size), and too low in 2. On the same structures the error was 0.26 eV (30%) in HSE06-D3(BJ), 0.28 eV (33%) in rev-vdW-DF2, 0.48 eV (56%) in RPBE. Of 5 differences over 0.3 eV between those cases, r²SCAN+rVV10 had the right sign in 3, and was off by 0.45 eV (55%) on average. One reference was measured in supercritical CO₂, and one is our slope through two measured rates. No barrier of a metal precursor, or on a nitride, was checked. As a rough test of energies, one molecule's ligand exchanges in r²SCAN+rVV10 released this share of a whole cycle's measured heat, which includes the film's condensation: 72% for Al₂O₃. RPBE has no dispersion term, so can put a state that dispersion binds, as it does a large adsorbed molecule, far too high. The methods' agreement is therefore also counted without it."], "members": [{"member": "amorphous SiO₂ with 4.1 OH per nm²", "note": "Its first exchange was kept to paired silanols, and so may be at another site than that exchange's own record has. It lies at whichever site of one amorphous patch its own search chose, so a difference from another member can be that of their sites.", "r²SCAN+rVV10": 0.57, "HSE06-D3(BJ)": 0.6, "rev-vdW-DF2": 0.53, "RPBE": 0.88, "ωB97M-V": 0.65}, {"member": "hydroxylated monoclinic HfO₂(-111), with 2.3 terminal OH and 2.3 bridging OH per nm²", "r²SCAN+rVV10": 1.27, "HSE06-D3(BJ)": 1.38, "rev-vdW-DF2": 1.12, "RPBE": 1.08, "ωB97M-V": 1.43}], "agreement": {"margin": 0.03, "all methods but RPBE": {"on_each_member's_sign": {"agree": 2, "disagree": 0}, "on_each_pair's_order": {"agree": 1, "disagree": 0}}, "all methods": {"on_each_member's_sign": {"agree": 2, "disagree": 0}, "on_each_pair's_order": {"agree": 1, "disagree": 0}}, "HSE06-D3(BJ) against r²SCAN+rVV10": {"on_each_member's_sign": {"agree": 2, "disagree": 0}, "on_each_pair's_order": {"agree": 1, "disagree": 0}, "mean_difference": 0.07, "mean_absolute_difference_as_percent_of_the_mean_size": 7.6, "mean_absolute_difference_in_changes_between_members_as_percent_of_their_mean_size": 11.4}, "rev-vdW-DF2 against r²SCAN+rVV10": {"on_each_member's_sign": {"agree": 2, "disagree": 0}, "on_each_pair's_order": {"agree": 1, "disagree": 0}, "mean_difference": -0.095, "mean_absolute_difference_as_percent_of_the_mean_size": 10.3, "mean_absolute_difference_in_changes_between_members_as_percent_of_their_mean_size": 15.7}, "ωB97M-V against r²SCAN+rVV10": {"on_each_member's_sign": {"agree": 2, "disagree": 0}, "on_each_pair's_order": {"agree": 1, "disagree": 0}, "mean_difference": 0.12, "mean_absolute_difference_as_percent_of_the_mean_size": 13.0, "mean_absolute_difference_in_changes_between_members_as_percent_of_their_mean_size": 11.4}, "RPBE against r²SCAN+rVV10": {"on_each_member's_sign": {"agree": 2, "disagree": 0}, "on_each_pair's_order": {"agree": 1, "disagree": 0}, "mean_difference": 0.06, "mean_absolute_difference_as_percent_of_the_mean_size": 27.2, "mean_absolute_difference_in_changes_between_members_as_percent_of_their_mean_size": 71.4}}}, {"quantity": "the largest rise on the whole way from the reactants to the products, any desorption included, in eV", "methods_and_checks": ["Plane-wave PAW DFT on slabs in the DFT code, with no zero-point terms. A learned potential proposed the structures, r²SCAN+rVV10 converged them, and any other method is a single point on those. This sort of step missed our check against measurements. Against 4 measured apparent activation energies, of silanes with silica's OH and of water with Al–CH₃, with zero-point terms added, r²SCAN+rVV10 was off by 0.27 eV on average (31% of their mean size), and too low in 2. On the same structures the error was 0.26 eV (30%) in HSE06-D3(BJ), 0.28 eV (33%) in rev-vdW-DF2, 0.48 eV (56%) in RPBE. Of 5 differences over 0.3 eV between those cases, r²SCAN+rVV10 had the right sign in 3, and was off by 0.45 eV (55%) on average. One reference was measured in supercritical CO₂, and one is our slope through two measured rates. No barrier of a metal precursor, or on a nitride, was checked. As a rough test of energies, one molecule's ligand exchanges in r²SCAN+rVV10 released this share of a whole cycle's measured heat, which includes the film's condensation: 72% for Al₂O₃. RPBE has no dispersion term, so can put a state that dispersion binds, as it does a large adsorbed molecule, far too high. The methods' agreement is therefore also counted without it."], "members": [{"member": "amorphous SiO₂ with 4.1 OH per nm²", "note": "Its first exchange was kept to paired silanols, and so may be at another site than that exchange's own record has. It lies at whichever site of one amorphous patch its own search chose, so a difference from another member can be that of their sites.", "r²SCAN+rVV10": 0.67, "HSE06-D3(BJ)": 0.77, "rev-vdW-DF2": 0.57, "RPBE": 0.88, "ωB97M-V": 0.65}, {"member": "hydroxylated monoclinic HfO₂(-111), with 2.3 terminal OH and 2.3 bridging OH per nm²", "r²SCAN+rVV10": 1.94, "HSE06-D3(BJ)": 2.15, "rev-vdW-DF2": 1.66, "RPBE": 1.08, "ωB97M-V": 2.07}], "agreement": {"margin": 0.03, "all methods but RPBE": {"on_each_member's_sign": {"agree": 2, "disagree": 0}, "on_each_pair's_order": {"agree": 1, "disagree": 0}}, "all methods": {"on_each_member's_sign": {"agree": 2, "disagree": 0}, "on_each_pair's_order": {"agree": 1, "disagree": 0}}, "HSE06-D3(BJ) against r²SCAN+rVV10": {"on_each_member's_sign": {"agree": 2, "disagree": 0}, "on_each_pair's_order": {"agree": 1, "disagree": 0}, "mean_difference": 0.155, "mean_absolute_difference_as_percent_of_the_mean_size": 11.9, "mean_absolute_difference_in_changes_between_members_as_percent_of_their_mean_size": 8.7}, "rev-vdW-DF2 against r²SCAN+rVV10": {"on_each_member's_sign": {"agree": 2, "disagree": 0}, "on_each_pair's_order": {"agree": 1, "disagree": 0}, "mean_difference": -0.19, "mean_absolute_difference_as_percent_of_the_mean_size": 14.6, "mean_absolute_difference_in_changes_between_members_as_percent_of_their_mean_size": 14.2}, "ωB97M-V against r²SCAN+rVV10": {"on_each_member's_sign": {"agree": 2, "disagree": 0}, "on_each_pair's_order": {"agree": 1, "disagree": 0}, "mean_difference": 0.055, "mean_absolute_difference_as_percent_of_the_mean_size": 5.7, "mean_absolute_difference_in_changes_between_members_as_percent_of_their_mean_size": 11.8}, "RPBE against r²SCAN+rVV10": {"on_each_member's_sign": {"agree": 2, "disagree": 0}, "on_each_pair's_order": {"agree": 1, "disagree": 0}, "mean_difference": -0.325, "mean_absolute_difference_as_percent_of_the_mean_size": 41.0, "mean_absolute_difference_in_changes_between_members_as_percent_of_their_mean_size": 84.3}}}, {"quantity": "the reaction energy, in eV", "methods_and_checks": ["Plane-wave PAW DFT on slabs in the DFT code, with no zero-point terms. A learned potential proposed the structures, r²SCAN+rVV10 converged them, and any other method is a single point on those. This sort of step missed our check against measurements. Against 4 measured apparent activation energies, of silanes with silica's OH and of water with Al–CH₃, with zero-point terms added, r²SCAN+rVV10 was off by 0.27 eV on average (31% of their mean size), and too low in 2. On the same structures the error was 0.26 eV (30%) in HSE06-D3(BJ), 0.28 eV (33%) in rev-vdW-DF2, 0.48 eV (56%) in RPBE. Of 5 differences over 0.3 eV between those cases, r²SCAN+rVV10 had the right sign in 3, and was off by 0.45 eV (55%) on average. One reference was measured in supercritical CO₂, and one is our slope through two measured rates. No barrier of a metal precursor, or on a nitride, was checked. As a rough test of energies, one molecule's ligand exchanges in r²SCAN+rVV10 released this share of a whole cycle's measured heat, which includes the film's condensation: 72% for Al₂O₃. RPBE has no dispersion term, so can put a state that dispersion binds, as it does a large adsorbed molecule, far too high. The methods' agreement is therefore also counted without it."], "members": [{"member": "amorphous SiO₂ with 4.1 OH per nm²", "note": "Its first exchange was kept to paired silanols, and so may be at another site than that exchange's own record has. It lies at whichever site of one amorphous patch its own search chose, so a difference from another member can be that of their sites.", "r²SCAN+rVV10": 0.6, "HSE06-D3(BJ)": 0.64, "rev-vdW-DF2": 0.44, "RPBE": 0.07, "ωB97M-V": 0.57}, {"member": "hydroxylated monoclinic HfO₂(-111), with 2.3 terminal OH and 2.3 bridging OH per nm²", "r²SCAN+rVV10": 1.83, "HSE06-D3(BJ)": 2.04, "rev-vdW-DF2": 1.54, "RPBE": 0.8, "ωB97M-V": 1.98}], "agreement": {"margin": 0.03, "all methods but RPBE": {"on_each_member's_sign": {"agree": 2, "disagree": 0}, "on_each_pair's_order": {"agree": 1, "disagree": 0}}, "all methods": {"on_each_member's_sign": {"agree": 2, "disagree": 0}, "on_each_pair's_order": {"agree": 1, "disagree": 0}}, "HSE06-D3(BJ) against r²SCAN+rVV10": {"on_each_member's_sign": {"agree": 2, "disagree": 0}, "on_each_pair's_order": {"agree": 1, "disagree": 0}, "mean_difference": 0.125, "mean_absolute_difference_as_percent_of_the_mean_size": 10.3, "mean_absolute_difference_in_changes_between_members_as_percent_of_their_mean_size": 13.8}, "rev-vdW-DF2 against r²SCAN+rVV10": {"on_each_member's_sign": {"agree": 2, "disagree": 0}, "on_each_pair's_order": {"agree": 1, "disagree": 0}, "mean_difference": -0.225, "mean_absolute_difference_as_percent_of_the_mean_size": 18.5, "mean_absolute_difference_in_changes_between_members_as_percent_of_their_mean_size": 10.6}, "ωB97M-V against r²SCAN+rVV10": {"on_each_member's_sign": {"agree": 2, "disagree": 0}, "on_each_pair's_order": {"agree": 1, "disagree": 0}, "mean_difference": 0.06, "mean_absolute_difference_as_percent_of_the_mean_size": 7.4, "mean_absolute_difference_in_changes_between_members_as_percent_of_their_mean_size": 14.6}, "RPBE against r²SCAN+rVV10": {"on_each_member's_sign": {"agree": 2, "disagree": 0}, "on_each_pair's_order": {"agree": 1, "disagree": 0}, "mean_difference": -0.78, "mean_absolute_difference_as_percent_of_the_mean_size": 64.2, "mean_absolute_difference_in_changes_between_members_as_percent_of_their_mean_size": 40.7}}}]}